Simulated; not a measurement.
{"formula": "Mg2SnO4", "space_group": "Fd-3m", "property": "lattice thermal conductivity", "of": {"temperature_K": 600}, "method": {"name": "the phonons' Boltzmann equation with three-phonon, four-phonon and isotope scattering, and wave-like tunnelling between branches, on forces from r²SCAN", "program": "The DFT code, phono3py 4.13 and FourPhonon 1.3, with our own scripts for the force constants", "known_error": "In our test of r²SCAN near 300 K on 44 crystals that are bonded in three dimensions, it lay typically 13% above single crystals' measured values and 50% above polycrystals', and one in ten was off by a factor of 2."}, "notes": ["The conductivity is a mean over directions, for the perfect lattice as it is at 0 K, whether or not that survives to this temperature.", "The force constants were fitted to the forces in 44 randomly displaced supercells, with Born charges found by perturbation theory with r²SCAN.", "The strongest bonds set the cubic forces' share, which says little of a loosely held atom.", "The carriers' medians are weighted by the heat that each mode carries, and that of the free path needn't be the product of the other two. These medians follow whichever modes still carry the heat, so more scattering can raise them.", "Branches are counted from the lowest at each wavevector.", "The phonons' mesh has 729 wavevectors, and a listed mode's share of the heat is that of all its equivalent wavevectors together. The modes nearest Γ also stand for the longer waves that the mesh misses, so their shares, and those of the lowest frequencies, depend on the mesh.", "Tunnelling between branches is in the conductivity, and is left out of the shares of the heat and of the medians.", "The crystal is taken as perfectly ordered, and any mixing of its elements on one kind of site, as in a solid solution, would usually lower the conductivity, and greatly if their masses differ widely.", "Wavevectors q are in the reciprocal axes of the conventional cell.", "The values leave out spin–orbit coupling.", "The remaining notes are on the crystal's structure and ground state.", "The gap in r²SCAN is typically 20 to 30% too narrow, by our tests."], "caution": "The crystal's structure or ground state is in some doubt; see the notes after the results.", "values": {"conductivity_W_per_m_K": 13, "isotopically_pure_conductivity_W_per_m_K": 13, "conductivity_in_100_nm_grains_W_per_m_K": 8.0, "frequency_below_which_heat_is_carried_in_100_nm_grains_cm-1": {"50%": 106, "90%": 305}, "percent_of_heat_by_the_lowest_three_branches_in_100_nm_grains": 63, "lattice_thermal_diffusivity_mm2_per_s": 3.8, "isochoric_heat_capacity_MJ_per_m3_K": 3.39, "heat_carriers": {"median_free_path_nm": 56, "median_speed_km_per_s": 4.0, "median_lifetime_ps": 10, "percent_of_heat_capacity_that_carries_half_the_heat": 0.7}, "frequency_below_which_heat_is_carried_cm-1": {"50%": 82, "90%": 254}, "percent_of_heat_by_frequency_cm-1": {"0 to 50": 16, "50 to 100": 44, "100 to 150": 20, "150 to 200": 4, "200 to 250": 4, "250 to 300": 6, "300 to 350": 3, "over 350": 3}, "percent_of_heat_by_branch": {"1": 22, "2": 32, "3": 23, "4": 1, "5": 2, "6": 2, "7 to 42": 17}, "modes_that_carry_the_most_heat": [{"branch": 3, "at": "q = (1/9, 1/9, 1/9)", "equivalent_wavevectors": 8, "frequency_cm-1": 58, "speed_km_per_s": 7.6, "lifetime_ps": 39, "percent_of_heat": 10.1}, {"branch": 2, "at": "q = (2/9, 0, 0)", "equivalent_wavevectors": 6, "frequency_cm-1": 40, "speed_km_per_s": 4.5, "lifetime_ps": 85, "percent_of_heat": 5.3}, {"branch": 1, "at": "q = (2/9, 0, 0)", "equivalent_wavevectors": 6, "frequency_cm-1": 40, "speed_km_per_s": 4.5, "lifetime_ps": 85, "percent_of_heat": 5.3}, {"branch": 2, "at": "q = (1/3, 1/9, 1/9)", "equivalent_wavevectors": 24, "frequency_cm-1": 61, "speed_km_per_s": 4.1, "lifetime_ps": 30, "percent_of_heat": 4.6}, {"branch": 2, "at": "q = (2/9, 2/9, 0)", "equivalent_wavevectors": 12, "frequency_cm-1": 56, "speed_km_per_s": 4.4, "lifetime_ps": 43, "percent_of_heat": 4.4}, {"branch": 3, "at": "q = (1/3, 1/9, 1/9)", "equivalent_wavevectors": 24, "frequency_cm-1": 101, "speed_km_per_s": 6.6, "lifetime_ps": 8.7, "percent_of_heat": 3.6}, {"branch": 2, "at": "q = (1/3, 1/3, 1/9)", "equivalent_wavevectors": 24, "frequency_cm-1": 80, "speed_km_per_s": 4.3, "lifetime_ps": 17, "percent_of_heat": 2.6}, {"branch": 1, "at": "q = (1/9, 1/9, 1/9)", "equivalent_wavevectors": 8, "frequency_cm-1": 27, "speed_km_per_s": 3.5, "lifetime_ps": 46, "percent_of_heat": 2.6}], "heat_capacity_weighted_anharmonic_linewidth_percent_of_frequency": 2.9, "cubic_forces_at_classical_thermal_displacements_percent_of_harmonic": 24, "four_phonon_percent_of_heat_carrying_phonons_scattering": 7, "tunnelling_percent_of_conductivity": 9}, "structure": {"origin_choice": 2, "cell": {"a": 8.572}, "sites": [["Mg", "16c", 0, 0, 0], ["Sn", "8b", 0.375, 0.375, 0.375], ["O", "32e", 0.2424, 0.2424, 0.2424]], "relaxed_in": "r²SCAN", "starting_structure": "a calculated one from the Alexandria database"}, "ground_state": {"method": "r²SCAN", "program": "dft", "energy_above_hull_meV_per_atom": 37, "magnetic_order": "none"}, "notes_on_the_results": {"notes": ["The conductivity would be 7% higher without four-phonon scattering, and unchanged in the relaxation-time approximation.", "Our own correction for the longest sound waves, which phono3py's mesh samples poorly, gives 13% of the conductivity.", "The grains' walls are taken to scatter every phonon. The conductivity in grains includes 1.1 W/(m K) of tunnelling, which was calculated again with the walls' scattering added to the modes' widths.", "Tunnelling isn't calculated again for the mean values without four-phonon scattering and with one isotope of each element, but is held at 1.1 W/(m K).", "By the fitted force constants, the lowest optical mode at Γ is 151 cm⁻¹, with 86% of its kinetic energy on Sn and 14% on O; and the lowest mode of the waves that double the cell, at L, is 108 cm⁻¹, moving the atoms mostly across the wavevector, with 78% of its kinetic energy on Sn and 14% on O. A mode can be low because its atoms are heavy, so these shares needn't show which atom is held most loosely.", "A separate calculation of its harmonic spectrum, by frozen waves, found no imaginary mode at its own wavevectors.", "The remaining notes are on the crystal's structure and ground state.", "The crystal lies 37 meV per atom above another structure of this formula, one from Alexandria in space group P4_122."]}, "run_times": {"this_property": ["Drawing of randomly displaced supercells: 1 s on 4 vCPUs (AMD EPYC).", "r²SCAN single point, 30 runs: from 11 s (42 atoms, 4 k-points) to 23 s (70 atoms, 4 k-points) on 4 vCPUs (AMD EPYC), summing to 8.8 min.", "r²SCAN single point, 18 runs: from 8 s (56 atoms, 2×2×2 k-mesh) to 16 s (70 atoms, 12 k-points) on 16 vCPUs (AMD EPYC), summing to 3.1 min.", "r²SCAN DFPT permittivity and Born charges with their ground state (14 atoms, 5×5×5 k-mesh, further k-points of its own for the field's response): 11 s on 16 vCPUs (AMD EPYC).", "phono3py and FourPhonon, phonon Boltzmann transport with three-phonon scattering and randomly sampled four-phonon processes, after a fit of force constants to given forces (14 atoms, 729 three-phonon q-points): 2.0 min on 16 vCPUs (Intel Xeon).", "Together these used 2.0 vCPU-hours."]}}